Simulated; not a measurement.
{"formula": "Ba2LaPtO6", "space_group": "Fm-3m", "property": "plasma frequency and Fermi velocity", "method": {"name": "r²SCAN", "program": "The DFT code and BoltzTraP2 26.3.1", "known_error": "In our tests on 28 metals, its plasma frequencies missed the measured ones by 13% in the median and were mostly too high, most of all in the magnets Fe and FeSn, at 1.7 and 2.6 times the measured."}, "notes": ["BoltzTraP2 interpolated the bands from 120 irreducible k-points. The sums over the Fermi surface are at 300 K, without spin–orbit coupling. The plasma frequency is Drude's, unscreened. All electrons are taken to have one mean free path λ, which isn't calculated. Correlations that make electrons heavier are left out.", "These are the figures of the magnetic order that is given, and can change much with that order.", "The remaining notes are on the crystal's structure and ground state.", "Without a U, r²SCAN can turn an insulating oxide or halide with moments into a metal.", "The magnetic orders were compared without spin–orbit coupling, which is strong on Pt, and can change which is lowest.", "r²SCAN can give a metal moments that are too large, or that the real one lacks, and can choose the wrong order."], "caution": "The crystal's structure or ground state is in some doubt; see the notes after the results.", "structure": {"cell": {"a": 8.588}, "sites": [["Ba", "8c", 0.25, 0.25, 0.25], ["La", "4a", 0, 0, 0], ["Pt", "4b", 0.5, 0.5, 0.5], ["O", "24e", 0.2703, 0, 0]], "relaxed_in": "r²SCAN", "starting_structure": "a calculated one from the Open Quantum Materials Database"}, "values": {"plasma_frequency_eV": 1.54, "rms_fermi_velocity_1e5_m_per_s": 1.71, "resistivity_times_mean_free_path_1e-16_ohm_m2": 37.6, "spin_polarisation_of_current_percent": -100}, "ground_state": {"method": "r²SCAN", "program": "dft", "energy_above_hull_meV_per_atom": 0, "magnetic_order": "ferromagnetic"}, "notes_on_the_results": {"notes": ["The mean plasma frequency is 0.02 eV for the majority spin and 1.54 eV for the minority spin, which add in squares. In these sums the two spins have 0.00 and 0.49 states per eV and atom. With one relaxation time, the current's spin polarisation is 100%, in favour of the minority spin.", "The remaining notes are on the crystal's structure and ground state.", "The Pt ions lie on a symmetry axis and, by a rough count from the net moment, may have their d level partly filled. Uniform strains that split it led to no clearly lower state, but no run started from a Jahn–Teller distortion that alternates from ion to ion. So r²SCAN could have missed a gap that needs such a distortion, or an order of the orbitals or charges.", "Spin–orbit coupling takes the ground state's largest spin moment from 0.36 to 0.18 μB."]}, "run_times": {"this_property": ["r²SCAN single point with band energies (10 atoms, 8×8×8 k-mesh, bands at 29 k-points, spin-polarised): 23 s on 4 vCPUs (AMD EPYC).", "r²SCAN single point with band energies, 4 runs (10 atoms, 8×8×8 k-mesh, spin-polarised): from 11 s (bands at 56 k-points) to 30 s (bands at 320 k-points) on 16 vCPUs (AMD EPYC), summing to 81 s.", "BoltzTraP2, band interpolation and Boltzmann transport, 3 runs (10 atoms, 5 bands): from 4 s (56 irreducible k-points) to 5 s (120 irreducible k-points) on 4 vCPUs (AMD EPYC), summing to 14 s.", "Together these used 24 vCPU-minutes."]}}